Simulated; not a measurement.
{"formula": "Mg2AlSi2", "space_group": "P-1", "property": "plasma frequency and Fermi velocity", "method": {"name": "r²SCAN", "program": "The DFT code and BoltzTraP2 26.3.1", "known_error": "In our tests on 28 metals, its plasma frequencies missed the measured ones by 13% in the median and were mostly too high, most of all in the magnets Fe and FeSn, at 1.7 and 2.6 times the measured."}, "notes": ["BoltzTraP2 interpolated the bands from 4992 irreducible k-points. The sums over the Fermi surface are at 300 K, without spin–orbit coupling. The plasma frequency is Drude's, unscreened. All electrons are taken to have one mean free path λ, which isn't calculated. Correlations that make electrons heavier are left out."], "structure": {"cell": {"a": 4.278, "b": 5.548, "c": 8.394, "alpha": 87.6, "beta": 76.73, "gamma": 70.48}, "sites": [["Mg", "2i", 0.1278, 0.2037, 0.0893], ["Mg", "2i", 0.3349, 0.1591, 0.7015], ["Al", "2i", 0.3382, 0.436, 0.3724], ["Si", "2i", 0.0728, 0.8109, 0.5775], ["Si", "2i", 0.3308, 0.6645, 0.104]], "relaxed_in": "r²SCAN", "starting_structure": "a calculated one from the Alexandria database"}, "values": {"plasma_frequency_eV": 4.81, "rms_fermi_velocity_1e5_m_per_s": 7.76, "resistivity_times_mean_free_path_1e-16_ohm_m2": 17.9, "lowest_plasma_frequency_eV": 3.71, "highest_plasma_frequency_eV": 5.97, "resistivity_times_mean_free_path_along_best_axis_1e-16_ohm_m2": 13.5, "resistivity_times_mean_free_path_along_worst_axis_1e-16_ohm_m2": 25.1}, "ground_state": {"method": "r²SCAN", "program": "dft", "energy_above_hull_meV_per_atom": 121, "magnetic_order": "none"}, "notes_on_the_results": {"notes": ["The plasma frequency is 5.97 eV at 2° from a, 4.47 at 28° from the normal to the ac plane and 3.71 at 6° from [1−1−1], with a root mean square of 4.81. On their own k-mesh, these sums have 0.27 states per eV and atom at the Fermi level.", "The resistivity times λ is 13.5 × 10⁻¹⁶ Ω m² at 2° from a, 18.5 at 28° from the normal to the ac plane and 25.1 at 7° from [1−1−1], with a harmonic mean of 17.9."]}, "run_times": {"this_property": ["r²SCAN single point with band energies, 8 runs (10 atoms, 252 k-points): from 6 s (bands at 320 k-points) to 25 s (bands at 1,711 k-points) on 16 vCPUs, summing to 2.2 min.", "BoltzTraP2, band interpolation and Boltzmann transport, 3 runs (10 atoms): from 8 s (4 bands, 221 irreducible k-points) to 17 s (5 bands, 1,711 irreducible k-points) on 4 vCPUs (Intel Xeon), summing to 34 s.", "BoltzTraP2, band interpolation and Boltzmann transport (10 atoms, 5 bands, 4,992 irreducible k-points): 61 s on 32 vCPUs (AMD EPYC).", "Together these used 70 vCPU-minutes."]}}